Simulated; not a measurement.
{"formula": "C10H14MnO12", "space_group": "C2/c", "property": "effective masses", "method": {"name": "r²SCAN+U+rVV10 without spin–orbit coupling or phonons, as the bare bands' conductivity masses, averaged over each edge's carriers at 300 K", "program": "The DFT code and BoltzTraP2 26.3.1"}, "notes": ["A carrier's mass is the harmonic mean over directions.", "The distance to the next band is the least at one k-point, among the states within 0.1 eV of the edge.", "A density-of-states mass is that of one band with both spins which would hold as many carriers.", "The moments are held in their order, which a real crystal may have lost at 300 K. Another order, even of nearly the same energy, can halve or double a heavy mass.", "Values are capped at 50 mₑ. A heavier mass is only rough, and the interpolation's noise can make it far too light.", "These masses can depend strongly on the U, and with the same U two codes differed by a quarter in one of our tests. Real carriers in such a crystal may hop as small polarons, which are left out.", "Coordinates of k are in the reciprocal axes of the conventional cell.", "The remaining notes are on the crystal's structure and ground state.", "In our tests on oxides of divalent Mn or Ni, the gap in r²SCAN with a U was mostly too narrow, by up to 1.8 eV.", "r²SCAN+U+rVV10 can choose the wrong magnetic order, or give one to a crystal that really has none."], "caution": "Some of these results are doubtful; see the notes after them.", "structure": {"cell": {"a": 11.775, "b": 12.903, "c": 8.816, "beta": 95.88}, "sites": [["Mn", "4e", 0, 0.1538, 0.25], ["H", "8f", 0.1202, 0.4909, 0.2172], ["H", "8f", 0.1065, 0.0431, 0.0357], ["H", "8f", 0.106, 0.0287, 0.6828], ["H", "8f", 0.1356, 0.2121, 0.5184], ["H", "8f", 0.0702, 0.4, 0.3496], ["H", "8f", 0.2068, 0.1498, 0.4111], ["H", "8f", 0.2192, 0.4206, 0.3452], ["C", "8f", 0.1109, 0.2806, 1.0038], ["C", "8f", 0.1221, 0.2108, 0.8716], ["C", "8f", 0.1299, 0.3681, 0.9092], ["C", "8f", 0.14, 0.3041, 0.7762], ["C", "8f", 0.1354, 0.4564, 0.3299], ["O", "8f", 0.091, 0.2716, 0.1389], ["O", "8f", 0.1052, 0.0426, 0.1462], ["O", "8f", 0.1173, 0.1166, 0.8495], ["O", "8f", 0.1303, 0.465, 0.9474], ["O", "8f", 0.1311, 0.1527, 0.4474], ["O", "8f", 0.154, 0.3181, 0.6396]], "relaxed_in": "r²SCAN+U+rVV10 (U = 1.7 eV on Mn)", "starting_structure": "a measured one from the Crystallography Open Database"}, "values": {"electron_mass_mₑ": 8.5, "electron_masses_by_direction_mₑ": {"along [101]": 2.9, "along b": "over 50", "at 16° from [10−1]": "over 50"}, "electron_density_of_states_mass_mₑ": 13, "effective_density_of_conduction_states_at_300_K_per_cm3": 1.1e+21, "conduction_bottom_at": "Γ", "distance_to_the_next_conduction_band_of_its_spin_eV": 0.0, "distance_to_the_conduction_bottom_of_the_other_spin_eV": 0.0, "hole_mass_mₑ": 19, "hole_masses_by_direction_mₑ": {"along c": 11, "along b": 14, "normal to the bc plane": "over 50"}, "hole_density_of_states_mass_mₑ": 8.6, "effective_density_of_valence_states_at_300_K_per_cm3": 6.4e+20, "valence_top_at": "zone-boundary point k = (0.5, 0.5, 0)", "distance_to_the_next_valence_band_of_its_spin_eV": 0.0, "distance_to_the_valence_top_of_the_other_spin_eV": 0.52}, "ground_state": {"method": "r²SCAN+U+rVV10", "program": "dft", "energy_above_hull_meV_per_atom": 245, "magnetic_order": "ferromagnetic", "kind_of_order_is_decided_in_this_method": false}, "notes_on_the_results": {"notes": ["The conduction band comes within 0.02 eV of its bottom at a point near k = (0, 0.44, 0) too.", "Electrons, whose edge lies at Γ: 2.91 mₑ along [101], 200 along b and over 220 at 16° from [10−1], with a harmonic mean of 8.49. Their band comes within 0.02 eV of that edge at a point near k = (0, 0.44, 0), where the gap counts as direct. Their density-of-states mass, that of one band with both spins which would hold as many carriers as all their valleys do, is 12.5 mₑ. At the edge's own wavevector, the next band of its spin lies 0.09 eV higher. Among the states within 0.1 eV of the edge, that vertical distance falls to zero. The other spin's edge lies at about the same level.", "The valence band comes within 0.02 eV of its top at a point near k = (0, 0.44, 0) too.", "Holes, whose edge lies at the zone-boundary point k = (0.5, 0.5, 0): 11.3 mₑ along c, 14.3 along b and 620 normal to the bc plane, with a harmonic mean of 18.7. Their band comes within 0.02 eV of that edge at a point near k = (0, 0.44, 0), where the gap counts as direct. Their density-of-states mass, that of one band with both spins which would hold as many carriers as all their valleys do, is 8.64 mₑ. At the edge's own wavevector, the next band of its spin lies 0.08 eV lower. Among the states within 0.1 eV of the edge, that vertical distance falls to zero. The other spin's edge lies about 0.52 eV lower.", "The remaining notes are on the crystal's structure and ground state.", "Its volume ends 9% smaller and its cell's a ends 6% shorter than in the measured structure from which it began. The calculation leaves out thermal and zero-point expansion.", "The magnetic order is undecided, since the lowest states are too close to rank with confidence."], "on_the_method": {"known_error": "We have no test on magnets or on crystals of molecules or on bands as narrow as its electrons' and holes', whose masses depend strongly on the functional and the U, and whose real carriers often hop as small polarons."}}, "run_times": {"this_property": ["r²SCAN+U+rVV10 single point with band energies, 6 runs (74 atoms, 75 k-points, spin-polarised): from 46 s (bands at 32 k-points) to 3.8 min (bands at 320 k-points) on 16 vCPUs, summing to 12 min.", "BoltzTraP2, band interpolation and Boltzmann transport (74 atoms, 16 bands, 475 irreducible k-points): 7 s on 4 vCPUs (AMD EPYC).", "Together these used 3.3 vCPU-hours."]}}